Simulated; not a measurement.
{"formula": "Mg3ZnO4", "space_group": "P-43m", "property": "point defect", "of": {"defect": "interstitial Zn"}, "method": {"name": "r²SCAN supercell at one k-point, searched from several starting structures in PBEsol, relaxed in VASP, given its energies by single points in our DFT code, corrected for its size, and set against HSE06's band edges", "program": "VASP 6.6.1 for the supercells' structures, with our DFT code for their energies, our DFT code for the band edges and the permittivity, and pydefect 0.10.1 for the correction", "known_error": "This sort of defect wasn't checked systematically, but donors' levels deeper than 0.1 eV were 0.4 eV from measured ones on average, and anion vacancies' 0.6 eV; formation energies were 0.5 eV off for Schottky and Frenkel pairs, nearly all in halides, and a like calculation of neutral oxygen vacancies was 0.8 eV off. All those tests but the oxygen vacancies' had VASP's energies for the supercells, and not our DFT code's. The cells weren't relaxed again in our DFT code, which would usually change the energies only slightly."}, "notes": ["Charges from +2 to 0 were calculated, in a supercell of 72 atoms whose images lie 10.2 Å apart. There, at one mean-value k-point, away from Γ, VASP relaxed six defect structures with PBEsol, and then, with r²SCAN, the best at each charge that the defect held. A relaxation stops, often at its first step in the second functional, once it is predicted to gain under 4 meV more in the first or 8 meV in the second, and that gain is counted. One that runs out of steps may have up to 50 meV left. The size correction (after Kumagai and Oba) uses a static permittivity of 6.3.", "The remaining notes are on the crystal's structure and ground state.", "The gap in r²SCAN is typically 20 to 30% too narrow, by our tests."], "caution": "Some of these results are doubtful; see the notes after them.", "values": {"host_band_gap_eV": 4.45, "stable_charges": null, "transition_levels": [{"charges": "+2/+1", "above_valence_band_eV": null, "below_conduction_band_eV": null}], "formation_energy_with_fermi_level_at_valence_band_top_eV": {"+2": -2.85, "+1": null}, "formation_energy_with_fermi_level_in_mid_gap_eV": 1.6, "growth_for_these_energies": {"favours_the_defect": "most", "chemical_potentials_from_elements_at_0_K_eV": {"Zn": 0.0}, "in_equilibrium_with": ["the phases into which the crystal would decompose, in its place", "elemental Zn"]}, "opposite_growth": {"chemical_potentials_from_elements_at_0_K_eV": {"Zn": -2.17}, "in_equilibrium_with": ["the phases into which the crystal would decompose, in its place", "O₂ gas at 1000 K and 1 bar", "solid ZnO from the Materials Project"], "adds_to_formation_energy_eV": 2.17}}, "structure": {"cell": {"a": 4.557}, "sites": [["Mg", "3c", 0, 0.5, 0.5], ["Zn", "1a", 0, 0, 0], ["O", "4e", 0.2518, 0.2518, 0.2518]], "relaxed_in": "r²SCAN", "starting_structure": "a calculated one from the Alexandria database"}, "ground_state": {"method": "r²SCAN", "program": "our DFT code", "energy_above_hull_meV_per_atom": 107, "magnetic_order": "none"}, "notes_on_the_results": {"notes": ["Aligned by the mean electrostatic potential, HSE06's valence-band top lies 0.87 eV below r²SCAN's, and its conduction-band bottom 0.23 eV above r²SCAN's, whose gap is 3.36 eV with the supercell's settings. Unless it is said below, a deep level stays put while those edges move, so its depth changes by that edge's shift.", "The formation energies and levels are from single points in our DFT code with r²SCAN, at the same k-point, on the structures that VASP relaxed: the perfect cell's and the defect's at charges of +2, +1 and 0. The elements' energies are our DFT code's too, as the chemical potentials are. The structures, the spins, the orbitals that decide which states count and the trapped electron's binding are VASP's. So are r²SCAN's own gap and band edges above.", "The level (+2/+1) isn't settled: at a charge of +1, the search for a trapped electron found only one that has at most a quarter of its orbital on any one atom, and whose depth this method can't give. Such a carrier can still be a small polaron that one atom shares with its neighbours. By r²SCAN or r²SCAN+rVV10, with the self-interaction taken out, most that we examined had over two thirds of their orbital on seven atoms. At a charge of 0 the electron has a wide orbital made of the band's own states, so that electron's energy is counted from the conduction-band bottom, and moves with it from r²SCAN to HSE06.", "At a charge of +2, it has 4 O at 1.93 Å. At a charge of 0, it has 4 O at 1.98 Å.", "These energies put the crystal 107 meV per atom above its competing phases of other formulas, so it is taken as level with them, which narrows the chemical potentials' range or fixes them.", "No run was made at a negative charge, since the search stops where PBEsol shows no level of the defect's own for more electrons, so such a state isn't ruled out.", "These further numbers aren't settled. A state at a charge of +1 isn't counted, since a carrier might trap itself more deeply. If it is counted, then by r²SCAN's own states, at +2, +1 and 0, (+2/+1) lies 0.54 eV below the conduction-band bottom. A carrier in a wide orbital is counted from its band edge there, and moves with it from r²SCAN to HSE06. The energy of an electron in a wide orbital depends on the cell. At its one k-point, the perfect crystal's lowest empty level lies 0.74 eV above the conduction-band bottom. At a charge of +1 the search for a trapped electron found one that is bound by 1.61 eV, but only 24% of it lies on its leading atom. The distortion that traps the electron costs 1.32 eV, so that its light would peak at 1.52 eV.", "A separate search, for the crystal's doping limits, found this defect lower, with a formation energy at the valence-band top of 1.06 eV at a charge of +1 (for a charged state, that is VASP's energy plus the two codes' difference in this study). So which charges are stable isn't settled, nor is any level or energy that this undercuts. Whether a charge more negative than +1 is stable isn't known, since that turns on an energy that this method can't give.", "These numbers aren't settled, and are only for information. The charges that came out stable are +2 and 0. With the Fermi level at the valence-band top, the formation energy came out at 1.35 eV or less at a charge of +1 and 5.52 eV at 0. A bound isn't a run's energy, but that of the next charge with a weakly bound carrier added. Counted from the valence-band top, the runs put the level (+2/0) at 4.19 eV.", "O₂ is taken as no richer than at 1000 K and 1 bar, and all else is at 0 K. With the Fermi level less than 1.43 eV above the valence-band top its energy is below zero, so it would form until it had pushed the Fermi level back. No growth is in equilibrium with so unstable a crystal. Its own atoms' chemical potentials are on average 0.11 eV higher than those that are used, and one element's may be many times that, which would shift the formation energies, but not the levels.", "The size correction reaches 1.6 eV, so the energy at a charge of +2 is less sure. Only its likeliest places were calculated, so a lower one may have been missed. Only the nearest neighbours are listed, so longer bonds may be left out. HSE06 often makes so wide a gap too narrow, by a few tenths of an eV or, in the widest, by over 2 eV, so levels may lie further from one edge or both than is given, and one just inside the true gap may be missed. The edges' error also passes into the formation energies of charged states, and of those with a shallow or localised carrier.", "The remaining notes are on the crystal's structure and ground state.", "Another structure of this formula, one from the Materials Project in space group Pm-3m, lies 85 meV per atom below the crystal."]}, "run_times": {"this_property": ["Our DFT code, r²SCAN single point (8 atoms, 5×5×5 k-mesh): 5 s on 4 vCPUs (AMD EPYC).", "Our DFT code, HSE06 single point with band energies (8 atoms, 54 k-points, bands at 1 k-point): 9 s on 16 vCPUs (AMD EPYC).", "Our DFT code, r²SCAN single point with band energies (8 atoms, 256 k-points, bands at 4 k-points): 7 s on 4 vCPUs (AMD EPYC).", "Our DFT code, r²SCAN DFPT Γ-point phonons, permittivity and Born charges with their ground state (8 atoms, 5×5×5 k-mesh, further k-points of its own for the field's response): 24 s on 4 vCPUs (AMD EPYC).", "pydefect, finite-size charge corrections, 10 runs: 2 to 3 s each on 4 vCPUs (AMD EPYC), summing to 26 s.", "Our DFT code, r²SCAN single point, 4 runs (1 k-point): from 16 s (73 atoms, charged cell) to 42 s (72 atoms) on 4 vCPUs (Intel Xeon), summing to 1.8 min.", "Its runs, timed or not, include those on the perfect crystal, and any on an element, but not those behind its hull of competing phases."]}}